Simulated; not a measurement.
{"material": "amorphous SiO₂/largely crystalline HfO₂ with an oxide layer of 75% Nb and 25% B", "family": "dipole layers between amorphous silica and largely crystalline hafnia", "design": {"dopant": "Nb", "codopant": "B", "share": 25}, "added_cations_1e14_per_cm2": {"B": 1.81, "Nb": 5.44}, "method": "Learned potentials made this structure. NEP89 quenched the two films, and PET-MAD relaxed them, and then, with every mass set to 25 u, melted the middle of the stack at 5000 K, held it at 3200 K for 4.5 ps, cooled it to 1400 K in 9 ps and then to 100 K, and relaxed it. r²SCAN at 500 eV (PAW, Γ point, dipole correction) then relaxed it for up to 12 steps, towards 0.12 eV/Å. Atoms tagged 0 stayed where the potentials put them, and those tagged 2 moved as one body. The undoped stacks' and crystalline oxides' values were calculated beforehand in the DFT code, with the same PAW files. A threshold shift is the vacuum step of a blank, which is the same stack with a layer of HfO₂, less this stack's.", "check_against_measurements": "This method missed its check: for six elements, differences between mean shifts were 0.32 V off, where 0.25 was allowed and predicting no change gives 0.44. That supports a large change's direction, and not its size. The other quantities are unchecked. No measured shift was compared for B. No measured shift was compared for Nb.", "limits": "There is no silicon channel, gate metal or fixed charge, and the layer was put at the interface by hand. The potentials have no explicit long-range electrostatics. PET-MAD's energies favour large dipoles more than r²SCAN's do, so it probably exaggerates differences between layers. The slab's free faces can set its gap. The melt's height is fixed by an assumed volume for each oxide, which the added thickness mostly repeats.", "note": "This is one small glass. Its step scatters from glass to glass by 0.6 to 1.2 V, depending on the layer, so only the mean of many is a prediction. A state's shares are as the DFT code divides it among the atoms, and another division would give other shares.", "zero_of_the_shifts": "The blank only adds HfO₂ to HfO₂, which should shift nothing, yet its vacuum step lies 0.26 ± 0.05 V from that of the stack with no layer, for an unknown cause. So the zero of these shifts is unsure by about that much, and those from the blank were mostly more negative than the measured ones. This layer's mean shift is negative from the blank and positive from the stack with no layer, so the calculation doesn't show which way it moves a threshold.", "threshold_shift_of_all_cells_V": {"mean": -0.247, "standard_error": 0.063, "cells": 122, "mean_from_the_stack_with_no_layer": 0.011}, "r2SCAN": {"vacuum_step_hafnia_less_silica_eV": -1.289, "slab_gap_eV": 3.093, "highest_filled_state_shares": {"O": 0.94, "Si": 0.0, "Hf": 0.02, "Nb": 0.01, "B": 0.02}, "lowest_empty_state_shares": {"O": 0.31, "Si": 0.0, "Hf": 0.04, "Nb": 0.64, "B": 0.01}, "threshold_shift_V": -0.406, "largest_force_left_eV_per_angstrom": 0.112, "dopants": {"B": {"effective_coordination_number": 2.98, "oxygen_bond_angstrom": 1.388, "share_of_its_oxygens_on_Si": 0.0, "share_of_its_oxygens_on_Hf": 0.83}, "Nb": {"effective_coordination_number": 4.54, "oxygen_bond_angstrom": 1.912, "share_of_its_oxygens_on_Si": 0.41, "share_of_its_oxygens_on_Hf": 0.48}}, "Si_O_Si_bridges": 41, "oxygens_on_one_Si": 14, "O_O_bonds": 0}, "structure_from_the_learned_potentials": {"cell_angstrom": [10.5, 10.5, 30.0], "elements": "O O O O O Si Si O O O O O O O Si O O Si O O O Si Si Si Si O O Si O O O Si O Si O O O O O O O Si O O O Si O Si O O Si Si O O Si O Si O O Si Si O O O Si O Si O O Si O Si O O O O Hf Hf O Hf Hf O O O O O O O O Hf O O Hf Hf O Hf O Hf Hf O O O Hf O Hf Hf O Hf O Hf O O O O Hf O Hf Hf O Hf O Hf O Hf O O O O O O O O O O O O O O O Hf Hf Hf O O Nb O O O O Nb O B Nb O Nb O O O Nb O Nb O O O O O B O O O", "tags": "00010000110000011110000101110100111110010010011010111110110100111001111021121221221111122221212221111121122211212212122211121112221211222121211211111111111111111111111111", "positions_angstrom": [[8.595, 2.858, 5.459], [7.49, 2.323, 7.769], [4.572, 2.184, 8.054], [1.762, 9.348, 16.39], [8.938, 7.068, 8.711], [7.246, 3.088, 6.36], [4.482, 1.883, 6.465], [7.182, 4.684, 6.643], [6.995, 4.035, 11.864], [7.007, 10.2, 11.736], [0.291, 10.341, 8.124], [3.583, 8.041, 6.007], [9.866, 8.601, 6.418], [5.073, 6.066, 6.572], [10.054, 2.414, 6.061], [9.811, 4.395, 11.868], [1.399, 5.692, 12.764], [4.093, 2.679, 9.508], [3.133, 1.308, 9.84], [5.875, 2.416, 5.78], [7.478, 7.368, 6.609], [3.532, 6.531, 6.611], [8.811, 2.454, 8.691], [3.128, 9.513, 15.429], [6.568, 6.095, 7.146], [8.612, 3.703, 9.695], [2.713, 9.435, 10.941], [3.438, 9.606, 12.427], [2.935, 6.519, 8.132], [3.574, 4.258, 9.712], [10.207, 0.818, 5.724], [3.209, 9.513, 6.595], [1.662, 3.413, 11.361], [10.218, 0.072, 12.026], [9.018, 2.132, 15.77], [10.167, 9.42, 13.21], [8.954, 1.143, 9.567], [2.65, 5.409, 5.798], [6.499, 6.269, 8.767], [5.425, 2.543, 10.433], [4.184, 0.282, 6.22], [2.167, 3.931, 6.339], [1.2, 5.634, 10.135], [8.343, 9.506, 8.236], [10.048, 2.59, 7.672], [7.629, 6.909, 9.727], [3.706, 0.679, 12.665], [9.527, 10.202, 9.133], [8.19, 6.029, 10.912], [0.786, 3.398, 5.635], [3.569, 5.056, 16.992], [7.48, 0.692, 12.901], [10.009, 9.715, 10.618], [5.051, 9.949, 9.89], [0.847, 4.784, 11.514], [2.064, 4.099, 7.973], [3.453, 10.157, 9.641], [2.686, 9.148, 13.854], [1.741, 9.798, 6.0], [8.362, 4.45, 11.111], [8.673, 8.107, 7.442], [3.147, 9.31, 8.197], [1.091, 0.921, 12.139], [4.846, 8.793, 12.232], [5.924, 9.245, 11.071], [3.262, 2.797, 5.934], [2.335, 5.307, 9.044], [6.854, 8.124, 10.408], [6.411, 1.886, 12.932], [5.736, 2.98, 11.969], [9.001, 1.101, 12.434], [0.245, 10.005, 6.534], [3.94, 2.681, 24.474], [4.936, 2.653, 20.964], [2.652, 9.714, 20.28], [1.498, 2.68, 24.535], [3.873, 0.994, 20.35], [2.648, 4.43, 24.109], [9.148, 7.93, 22.52], [6.404, 9.621, 19.106], [0.059, 6.179, 23.01], [9.188, 9.685, 24.47], [5.082, 9.659, 20.814], [2.419, 6.197, 20.616], [6.137, 1.818, 16.349], [5.448, 7.843, 18.964], [2.536, 2.734, 20.347], [9.188, 2.684, 24.473], [6.746, 2.682, 24.527], [2.646, 0.93, 24.108], [6.427, 0.932, 22.709], [9.747, 6.45, 17.967], [7.894, 4.431, 24.102], [3.767, 4.37, 20.418], [1.498, 9.678, 24.533], [0.061, 2.682, 23.004], [9.15, 0.938, 22.517], [9.065, 4.492, 20.353], [1.598, 9.663, 18.585], [7.796, 9.761, 20.518], [6.567, 9.484, 17.009], [5.162, 0.74, 18.774], [2.647, 7.928, 24.11], [10.421, 4.509, 15.034], [9.174, 8.043, 20.428], [5.309, 6.182, 23.0], [6.423, 4.432, 22.711], [7.894, 7.931, 24.102], [6.59, 7.466, 14.8], [1.067, 2.493, 19.047], [3.9, 0.932, 22.523], [3.642, 0.507, 15.643], [6.747, 6.182, 24.526], [3.94, 9.684, 24.48], [6.257, 5.759, 18.963], [3.898, 7.936, 22.523], [3.807, 7.891, 20.316], [7.897, 0.932, 24.1], [1.176, 0.931, 22.719], [0.062, 9.679, 23.004], [10.306, 6.245, 20.833], [9.124, 0.837, 20.41], [5.023, 6.125, 20.774], [5.31, 2.682, 23.001], [5.056, 4.225, 18.959], [10.337, 2.57, 20.781], [0.384, 8.164, 19.284], [1.174, 4.432, 22.723], [1.5, 6.179, 24.541], [3.943, 6.182, 24.477], [10.244, 9.712, 21.004], [6.748, 9.682, 24.528], [7.745, 3.945, 18.712], [0.996, 2.757, 17.033], [9.145, 4.438, 22.518], [3.896, 4.436, 22.52], [9.188, 6.181, 24.482], [7.89, 1.398, 18.572], [1.175, 7.926, 22.721], [4.352, 1.691, 17.034], [5.309, 9.683, 23.004], [7.671, 0.663, 16.222], [4.236, 3.288, 12.559], [6.425, 7.933, 22.711], [1.142, 5.788, 14.633], [2.615, 5.083, 18.349], [2.626, 5.681, 15.769], [1.831, 2.924, 14.106], [0.672, 0.727, 14.937], [5.906, 7.702, 16.331], [7.852, 2.607, 20.555], [8.582, 7.115, 17.902], [0.131, 9.402, 15.046], [7.506, 0.071, 14.375], [1.132, 6.324, 19.17], [2.61, 7.75, 18.613], [3.784, 3.51, 16.626], [0.12, 0.666, 18.923], [0.264, 2.535, 15.413], [9.319, 9.656, 16.216], [2.542, 2.228, 12.568], [2.667, 1.067, 18.449], [0.38, 7.404, 15.0], [8.309, 8.307, 18.598], [4.924, 5.99, 17.061], [7.824, 6.129, 20.25], [7.668, 2.642, 19.178], [0.283, 4.447, 19.18], [4.182, 8.427, 15.923], [7.403, 6.575, 17.362]]}, "structure_after_r2SCAN": {"cell_angstrom": [10.5, 10.5, 30.0], "elements": "O O O O O Si Si O O O O O O O Si O O Si O O O Si Si Si Si O O Si O O O Si O Si O O O O O O O Si O O O Si O Si O O Si Si O O Si O Si O O Si Si O O O Si O Si O O Si O Si O O O O Hf Hf O Hf Hf O O O O O O O O Hf O O Hf Hf O Hf O Hf Hf O O O Hf O Hf Hf O Hf O Hf O O O O Hf O Hf Hf O Hf O Hf O Hf O O O O O O O O O O O O O O O Hf Hf Hf O O Nb O O O O Nb O B Nb O Nb O O O Nb O Nb O O O O O B O O O", "tags": "00010000110000011110000101110100111110010010011010111110110100111001111021121221221111122221212221111121122211212212122211121112221211222121211211111111111111111111111111", "positions_angstrom": [[8.595, 2.858, 5.459], [7.49, 2.323, 7.769], [4.572, 2.184, 8.054], [2.124, 8.732, 16.249], [8.938, 7.068, 8.711], [7.246, 3.088, 6.36], [4.482, 1.883, 6.465], [7.182, 4.684, 6.643], [7.054, 3.958, 11.886], [7.06, 10.308, 11.503], [0.291, 10.341, 8.124], [3.583, 8.041, 6.007], [9.866, 8.601, 6.418], [5.073, 6.066, 6.572], [10.054, 2.414, 6.061], [9.857, 4.307, 11.848], [1.567, 5.339, 12.765], [4.159, 2.68, 9.523], [3.229, 1.271, 9.925], [5.875, 2.416, 5.78], [7.478, 7.368, 6.609], [3.532, 6.531, 6.611], [8.811, 2.454, 8.691], [3.486, 8.859, 15.298], [6.568, 6.095, 7.146], [8.62, 3.713, 9.674], [2.826, 9.307, 10.894], [3.568, 9.41, 12.37], [2.935, 6.519, 8.132], [3.608, 4.248, 9.705], [10.207, 0.818, 5.724], [3.209, 9.513, 6.595], [1.663, 3.205, 11.219], [10.312, -0.144, 11.998], [9.259, 1.478, 15.645], [10.406, 9.106, 13.069], [8.986, 1.15, 9.582], [2.65, 5.409, 5.798], [6.499, 6.269, 8.767], [5.529, 2.513, 10.394], [4.184, 0.282, 6.22], [2.167, 3.931, 6.339], [1.216, 5.566, 10.161], [8.343, 9.506, 8.236], [10.048, 2.59, 7.672], [7.666, 6.854, 9.722], [3.735, 0.477, 12.701], [9.527, 10.202, 9.133], [8.205, 5.982, 10.924], [0.786, 3.398, 5.635], [3.846, 4.334, 16.796], [7.55, 0.544, 12.84], [10.009, 9.611, 10.564], [5.117, 9.892, 9.773], [0.908, 4.596, 11.473], [2.064, 4.099, 7.973], [3.515, 10.114, 9.624], [2.886, 8.732, 13.733], [1.741, 9.798, 6.0], [8.399, 4.408, 11.12], [8.673, 8.107, 7.442], [3.147, 9.31, 8.197], [1.164, 0.726, 12.046], [5.022, 8.718, 12.133], [6.026, 9.241, 10.949], [3.262, 2.797, 5.934], [2.335, 5.307, 9.044], [6.985, 8.12, 10.377], [6.544, 1.798, 12.949], [5.832, 2.863, 11.959], [9.129, 0.862, 12.524], [0.245, 10.005, 6.534], [4.295, 1.852, 24.26], [5.309, 1.84, 20.746], [3.021, 8.916, 20.082], [1.853, 1.851, 24.321], [4.231, 0.187, 20.155], [3.003, 3.6, 23.895], [9.503, 7.1, 22.307], [6.767, 8.825, 18.898], [0.414, 5.35, 22.797], [9.544, 8.856, 24.257], [5.452, 8.833, 20.608], [2.752, 5.43, 20.469], [6.498, 1.282, 16.359], [5.817, 7.051, 18.737], [2.894, 1.934, 20.189], [9.543, 1.855, 24.259], [7.102, 1.853, 24.314], [3.002, 0.1, 23.894], [6.782, 0.103, 22.496], [10.039, 5.593, 17.866], [8.249, 3.602, 23.888], [4.148, 3.54, 20.196], [1.853, 8.849, 24.32], [0.416, 1.852, 22.791], [9.505, 0.109, 22.303], [9.412, 3.702, 20.135], [1.952, 8.874, 18.407], [8.153, 8.939, 20.319], [6.882, 8.732, 16.783], [5.508, -0.065, 18.593], [3.002, 7.099, 23.897], [10.51, 4.029, 15.096], [9.519, 7.223, 20.192], [5.664, 5.353, 22.787], [6.778, 3.603, 22.497], [8.249, 7.102, 23.889], [6.892, 6.714, 14.598], [1.424, 1.688, 18.89], [4.255, 0.103, 22.309], [4.156, -0.224, 15.568], [7.102, 5.353, 24.312], [4.295, 8.855, 24.266], [6.606, 4.899, 18.696], [4.254, 7.106, 22.31], [4.192, 7.098, 20.095], [8.252, 0.103, 23.886], [1.531, 0.102, 22.505], [0.418, 8.85, 22.79], [10.644, 5.451, 20.647], [9.479, 0.009, 20.201], [5.372, 5.28, 20.504], [5.665, 1.852, 22.788], [5.408, 3.332, 18.688], [10.684, 1.743, 20.579], [0.746, 7.351, 19.051], [1.529, 3.603, 22.509], [1.855, 5.35, 24.327], [4.298, 5.353, 24.263], [10.608, 8.883, 20.779], [7.103, 8.853, 24.315], [8.107, 3.12, 18.5], [1.26, 2.166, 16.928], [9.5, 3.608, 22.304], [4.251, 3.606, 22.307], [9.544, 5.352, 24.268], [8.232, 0.567, 18.385], [1.53, 7.097, 22.508], [4.698, 1.064, 16.93], [5.664, 8.853, 22.791], [7.905, 0.001, 16.06], [4.292, 3.091, 12.489], [6.78, 7.104, 22.498], [1.291, 5.225, 14.629], [3.012, 4.296, 18.232], [2.803, 5.067, 15.733], [1.887, 2.69, 13.974], [1.06, 0.254, 14.881], [6.202, 6.952, 16.122], [8.21, 1.8, 20.356], [8.903, 6.302, 17.709], [0.488, 8.917, 14.852], [7.482, -0.322, 14.185], [1.512, 5.525, 19.029], [2.997, 6.962, 18.416], [4.03, 2.814, 16.334], [0.479, -0.135, 18.722], [0.465, 2.021, 15.332], [9.615, 9.137, 15.952], [2.607, 2.025, 12.422], [3.017, 0.324, 18.273], [0.626, 6.911, 14.928], [8.657, 7.525, 18.363], [5.231, 5.221, 16.863], [8.15, 5.315, 20.025], [8.017, 1.821, 18.987], [0.684, 3.66, 19.064], [4.469, 7.651, 15.634], [7.731, 5.786, 17.132]]}, "run_times": ["melt and quench of 2 cells with the learned potential PET-MAD, 64 runs (170 atoms): 2,084 to 5,626 s each on 4 vCPUs (AMD EPYC, Intel Xeon).", "r²SCAN relaxation, 126 runs (170 atoms): 123 to 1,141 s each on 16 vCPUs (AMD EPYC, Intel Xeon).", "HSE06 single point, 4 runs (170 atoms): 560 to 1,243 s each on 16 vCPUs (Intel Xeon)."]}